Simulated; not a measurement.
{"formula": "GaSi3C3N", "space_group": "Pm", "property": "second-order optical susceptibility", "method": {"name": "r²SCAN perturbation theory to third order, for the electrons at low frequency with the ions held", "program": "The DFT code, with our own scripts for the figures over directions", "known_error": "In our tests on 17 crystals with gaps over 1.5 eV in r²SCAN, a main entry was typically 15% from the one measured with infrared light and at worst 3 times it, in NaNO₂, and small entries were far rougher."}, "notes": ["The response has local fields but no excitons, and keeps r²SCAN's own gap, which is about 3.4 eV on its k-mesh, though a mesh can miss the band edges.", "d is half of χ⁽²⁾, in Voigt's notation with x, y and z along a, b and c. Symmetry, and Kleinman's at low frequency, gives the entries that aren't listed, and all change sign in the inverted crystal.", "A powder's d is Kurtz and Perry's root mean square over orientations, which ignores phase matching. The largest d is a size, without its sign.", "Miller's ratio is the powder's d over the cube of the mean linear susceptibility.", "The remaining notes are on the crystal's structure and ground state.", "The gap in r²SCAN is typically 20 to 30% too narrow, by our tests."], "structure": {"cell": {"a": 5.072, "b": 3.092, "c": 5.364, "beta": 90.24}, "sites": [["Ga", "1a", 0, 0, 0], ["Si", "1a", 0.4933, 0, 0.6675], ["Si", "1b", 0.5005, 0.5, 0.1738], ["Si", "1b", 0.9893, 0.5, 0.5014], ["C", "1a", 0.3956, 0, 0.0061], ["C", "1a", 0.8629, 0, 0.652], ["C", "1b", 0.3637, 0.5, 0.5009], ["N", "1b", 0.8582, 0.5, 0.1903]], "relaxed_in": "r²SCAN", "starting_structure": "a calculated one from the Alexandria database"}, "values": {"powder_d_pm_per_V": 4.91, "largest_d_with_pump_and_harmonic_polarised_alike_pm_per_V": 5.75, "light_polarised_for_that_d": "at θ = 27° from z and φ = 180° from x", "d_pm_per_V": {"d11": 5.53, "d12": -5.2, "d13": -5.04, "d33": 1.36, "d31": -0.26, "d32": 0.24}, "refractive_indices_for_light_polarised": {"along b": 2.48, "at θ = 1° from z and φ = 0° from x": 2.486, "at θ = 89° from z and φ = 180° from x": 2.54}, "miller_ratio_pm_per_V": 0.034}, "ground_state": {"method": "r²SCAN", "program": "dft", "energy_above_hull_meV_per_atom": 43, "magnetic_order": "none"}, "run_times": {"this_property": ["r²SCAN DFPT Raman tensors and χ⁽²⁾ with their ground state (8 atoms, 45 k-points, 360-point k-mesh for the density and further k-points of its own for the field's response): 47 s on 16 vCPUs (AMD EPYC)."]}}